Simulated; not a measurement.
{"formula": "FrTcF8", "space_group": "P4/nmm", "property": "electric field gradients and quadrupole couplings", "method": {"name": "r²SCAN", "program": "dft", "known_error": "In our tests on 74 crystals, 83 quadrupole couplings of various elements lay typically 10% from the measured ones, and within 25% four times in five, though small ones can be far off."}, "notes": ["The gradients are for atoms at rest. Vzz is the tensor's principal value of largest size. A coupling is the size of eQVzz/h, for the isotope's tabulated quadrupole moment Q (Stone, IAEA, INDC(NDS)-0833, 2021). A site's number counts its element's sites in the structure's order.", "We haven't compared a gradient at Fr with measurement, so the known error doesn't cover it.", "The values leave out spin–orbit coupling.", "The remaining notes are on the crystal's structure and ground state.", "Nearly all the compounds of Fr from which the hull is built are copies of like elements' compounds, so a missing competing phase is likelier than usual.", "The gap of a halide in r²SCAN is typically 25 to 35% too narrow, by our tests."], "structure": {"origin_choice": 2, "cell": {"a": 8.024, "c": 5.091}, "sites": [["Fr", "2a", 0.75, 0.25, 0], ["Tc", "2c", 0.25, 0.25, 0.3813], ["F", "8i", 0.25, 0.0506, 0.5789], ["F", "8j", 0.1095, 0.1095, 0.177]], "relaxed_in": "r²SCAN", "starting_structure": "a guess, made by putting other elements into another crystal's structure, with its cell estimated from like compounds, by learned potentials and a fit to DFT's volumes"}, "values": {"sites": {"Fr": {"Vzz_1e21_V_per_m2": 18.5, "asymmetry": 0.0}, "Tc": {"Vzz_1e21_V_per_m2": 10.6, "asymmetry": 0.0, "Vzz_axis": "along c", "isotope": "99Tc", "quadrupole_coupling_size_MHz": 33.1, "highest_NQR_line_MHz": 5.51}, "F1": {"Vzz_1e21_V_per_m2": 20.3, "asymmetry": 0.41}, "F2": {"Vzz_1e21_V_per_m2": 20.2, "asymmetry": 0.3}}}, "ground_state": {"method": "r²SCAN", "program": "dft", "energy_above_hull_meV_per_atom": 0, "magnetic_order": "none"}, "notes_on_the_results": {"notes": ["By Löwdin's projections, Tc's d orbitals hold 4.31 electrons, and dxy + dx²−y² − (dxz + dyz)/2 − dz² is +0.04, with z along the axis of Vzz. These counts move charge from anions to cations, so they compare only between sites with like neighbours, and to about 0.03 electron. A positive imbalance makes Vzz more positive, but uneven p orbitals, which aren't counted, often outweigh it."]}, "run_times": {"this_property": ["r²SCAN single point with electric field gradients (20 atoms, 128 k-points): 29 s on 4 vCPUs (Intel Xeon).", "r²SCAN single point (20 atoms, 128 k-points): 45 s on 4 vCPUs (Intel Xeon).", "Together these used 4.9 vCPU-minutes."]}}